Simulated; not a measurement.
{"formula": "CsFe2Cl8", "space_group": "C2/m", "property": "band gap", "method": {"name": "HSE06, without phonons or spin–orbit coupling", "program": "dft", "known_error": "In our tests HSE06 left no gap in two magnets that are measured to have one of about 1 eV or more."}, "notes": ["The calculation keeps the crystal's symmetry, so it could miss a gap that needs orbitals or charges to order, or atoms to pair.", "The remaining notes are on the crystal's structure and ground state.", "r²SCAN+U+rVV10 can choose the wrong magnetic order, or give one to a crystal that really has none."], "caution": "The crystal's structure or ground state is in some doubt; see the notes after the results.", "values": {"band_gap_eV": 0.0, "sizes_of_the_largest_moments_within_atomic_spheres_μB": {"Fe": 3.85, "Cl": 0.15}}, "structure": {"cell": {"a": 13.049, "b": 6.305, "c": 8.78, "beta": 111.84}, "sites": [["Cs", "2a", 0, 0, 0], ["Fe", "4i", 0.2133, 0, 0.6834], ["Cl", "4i", 0.1659, 0, 0.4183], ["Cl", "4i", 0.3924, 0, 0.8136], ["Cl", "8j", 0.1392, 0.2644, 0.7703]], "relaxed_in": "r²SCAN+U+rVV10 (U = 2.5 eV on Fe)", "starting_structure": "a calculated one from the Alexandria database"}, "ground_state": {"method": "r²SCAN+U+rVV10", "program": "dft", "energy_above_hull_meV_per_atom": 104, "band_gap_eV": 0.0, "magnetic_order": "antiferromagnetic"}, "notes_on_the_results": {"notes": ["The remaining notes are on the crystal's structure and ground state.", "The ground state's Fermi level lies about 0.5 eV below a gap of about 2.0 eV, with 2 holes between them for every 22 atoms.", "The crystal comes out as a metal with its U, which suits insulators: a U favours moments, and an order of charges or orbitals that would open a gap can be missed."]}, "run_times": {"this_property": ["HSE06 single point with band energies, 2 runs (22 atoms, 25 k-points, bands at 9 k-points, spin-polarised): 62 to 80 s each on 32 vCPUs.", "PBEsol+U single point, 2 runs (22 atoms, 9 k-points, spin-polarised): 8 to 9 s each on 4 vCPUs (AMD EPYC).", "PBEsol+U search for the lowest filling of the orbitals (22 atoms, 9 k-points, spin-polarised, light settings): 45 s on 4 vCPUs (AMD EPYC).", "Together these used 80 vCPU-minutes."]}}